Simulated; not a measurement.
{"formula": "Mg2Pd2Au", "space_group": "C2/m", "property": "plasma frequency and Fermi velocity", "method": {"name": "r²SCAN", "program": "The DFT code and BoltzTraP2 26.3.1", "known_error": "In our tests on 28 metals, its plasma frequencies missed the measured ones by 13% in the median and were mostly too high, most of all in the magnets Fe and FeSn, at 1.7 and 2.6 times the measured."}, "notes": ["BoltzTraP2 interpolated the bands from 694 irreducible k-points. The sums over the Fermi surface are at 300 K, without spin–orbit coupling. The plasma frequency is Drude's, unscreened. All electrons are taken to have one mean free path λ, which isn't calculated. Correlations that make electrons heavier are left out."], "structure": {"cell": {"a": 8.867, "b": 4, "c": 6.263, "beta": 132.99}, "sites": [["Mg", "4i", 0.4175, 0, 0.2111], ["Pd", "4i", 0.2005, 0, 0.6126], ["Au", "2a", 0, 0, 0]], "relaxed_in": "r²SCAN", "starting_structure": "a calculated one from the Alexandria database"}, "values": {"plasma_frequency_eV": 6.5, "rms_fermi_velocity_1e5_m_per_s": 8.97, "resistivity_times_mean_free_path_1e-16_ohm_m2": 10.8, "lowest_plasma_frequency_eV": 6.03, "highest_plasma_frequency_eV": 7.0, "resistivity_times_mean_free_path_along_best_axis_1e-16_ohm_m2": 9.42, "resistivity_times_mean_free_path_along_worst_axis_1e-16_ohm_m2": 12.3}, "ground_state": {"method": "r²SCAN", "program": "dft", "energy_above_hull_meV_per_atom": 81, "magnetic_order": "none"}, "notes_on_the_results": {"notes": ["The plasma frequency is 7.00 eV at 18° from the normal to the ab plane, 6.44 along b and 6.03 at 18° from a, with a root mean square of 6.50. On their own k-mesh, these sums have 0.33 states per eV and atom at the Fermi level.", "The resistivity times λ is 9.42 × 10⁻¹⁶ Ω m² at 19° from the normal to the ab plane, 11.1 along b and 12.3 at 19° from a, with a harmonic mean of 10.8."]}, "run_times": {"this_property": ["r²SCAN single point with band energies, 2 runs (5 atoms, 560 k-points): 14 s (bands at 248 k-points) and 25 s (bands at 320 k-points) on 4 vCPUs.", "r²SCAN single point with band energies (5 atoms, 560 k-points, bands at 694 k-points): 9 s on 16 vCPUs (Intel Xeon).", "BoltzTraP2, band interpolation and Boltzmann transport, 2 runs (5 atoms, 4 bands): 9 s (248 irreducible k-points) and 9 s (694 irreducible k-points) on 4 vCPUs (AMD EPYC).", "Together these used 6.2 vCPU-minutes."]}}